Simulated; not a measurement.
{"formula": "Rb3Pu2HfTe6", "space_group": "C2/m", "property": "electric field gradients and quadrupole couplings", "method": {"name": "r²SCAN+rVV10", "program": "dft", "known_error": "In our tests on 74 crystals, none a known magnet or with a U, 83 quadrupole couplings lay typically 10% from the measured ones, but small ones can be far off, and in four salts with nearly degenerate d orbitals Fe's Mössbauer splittings were mostly 1.6 to 3 times too large."}, "notes": ["The gradients are for atoms at rest. Vzz is the tensor's principal value of largest size. A coupling is the size of eQVzz/h, for the isotope's tabulated quadrupole moment Q (Stone, IAEA, INDC(NDS)-0833, 2021). A site's number counts its element's sites in the structure's order.", "Spin–orbit coupling is left out, which can move the gradients at and beside Pu, Hf and Te. In our tests it moved some heavy elements' by next to nothing, and Bi's in Bi₂Se₃ by over half.", "The gradients are those of the magnetic state, whose order, uneven filling of the orbitals or slight distortion can give a site a gradient or an asymmetry that the structure's symmetry forbids. Where it makes a site's atoms differ, the largest is given. An NQR line leaves out the hyperfine field of that order, which would split it.", "The remaining notes are on the crystal's structure and ground state.", "A partly filled 5f shell has several states in r²SCAN, and a calculation can end in one that is up to 0.1 eV per atom above the lowest, with another gap and another ranking of the magnetic orders. In our tests, r²SCAN's volumes for metals with moments on plutonium ran from 6% too small to 10% too large.", "The ground state's moments on plutonium are the spins alone, without the orbital moments that spin–orbit coupling brings. The real moments on plutonium, and their order, may be quite different, and in many such metals they vanish.", "DFT can miss strong correlation in the 5f bands of plutonium, so the real states at the Fermi level may be quite different.", "r²SCAN+rVV10 can give a metal moments that are too large, or that the real one lacks, and can choose the wrong order."], "caution": "Some of these results are doubtful; see the notes after them.", "structure": {"cell": {"a": 7.764, "b": 13.563, "c": 8.785, "beta": 107.39}, "sites": [["Rb", "2a", 0, 0, 0], ["Rb", "4g", 0, 0.3251, 0], ["Pu", "4h", 0, 0.1652, 0.5], ["Hf", "2d", 0, 0.5, 0.5], ["Te", "4i", 0.2581, 0, 0.7031], ["Te", "8j", 0.221, 0.3451, 0.6992]], "relaxed_in": "r²SCAN+rVV10", "starting_structure": "a calculated one from the Alexandria database"}, "values": {"sites": {"Rb1": {"Vzz_1e21_V_per_m2": -4.04, "asymmetry": 0.36, "Vzz_axis": "at 38° to its shortest bond (to Te)", "isotope": "87Rb", "quadrupole_coupling_size_MHz": 13.0, "highest_NQR_line_MHz": 6.66}, "Rb2": {"Vzz_1e21_V_per_m2": -3.65, "asymmetry": 0.02, "Vzz_axis": "at 34° to its shortest bond (to Te)", "isotope": "87Rb", "quadrupole_coupling_size_MHz": 11.8, "highest_NQR_line_MHz": 5.89}, "Pu": {"Vzz_1e21_V_per_m2": null}, "Hf": {"Vzz_1e21_V_per_m2": -2.81, "asymmetry": 0.39, "isotope": "177Hf", "quadrupole_coupling_size_MHz": 229, "highest_NQR_line_MHz": 48.2}, "Te1": {"Vzz_1e21_V_per_m2": 10.3, "asymmetry": 0.14}, "Te2": {"Vzz_1e21_V_per_m2": 9.25, "asymmetry": 0.06}}}, "ground_state": {"method": "r²SCAN+rVV10", "program": "dft", "energy_above_hull_meV_per_atom": 6, "magnetic_order": "ferromagnetic", "kind_of_order_is_decided_in_this_method": false}, "notes_on_the_results": {"notes": ["In 10²¹ V/m², Vzz comes out as +8.79 (asymmetry 0.74) at Pu. That isn't given as a value, since the f shell may be partly filled, and this calculation can't be relied on for which of its orbitals are filled.", "At Hf, Te1 and Te2, a coarser mesh of k-points may change the gradient by up to a quarter, or by 0.04 × 10²¹ V/m² where it is small.", "The remaining notes are on the crystal's structure and ground state.", "The magnetic order is undecided, since the lowest states are too close to rank with confidence."]}, "run_times": {"this_property": ["r²SCAN+rVV10 single point with electric field gradients, 2 runs (12 atoms, spin-polarised): 6.6 min (245 k-points) and 14 min (448 k-points) on 16 vCPUs (Intel Xeon)."]}}